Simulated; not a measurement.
{"formula": "Fr2K3H5", "space_group": "C2/m", "property": "spin–orbit splittings at the band edges", "method": {"name": "r²SCAN with spin–orbit coupling", "program": "dft", "known_error": "In our tests on 11 semiconductors with no atom heavier than tellurium, r²SCAN's split-off energies were typically 5% under the measured ones (in Carrier and Wei, arXiv:cond-mat/0403409), while its gaps are usually too narrow, and its spin splittings have had only one test against measurement (Sakano et al., arXiv:1205.3005)."}, "notes": ["The bands, and so the gap, were made self-consistent with spin–orbit coupling, with no atom moved.", "The crystal has an inversion, which with time reversal keeps every level twofold, so no band's spins are split.", "Coordinates of k are in the reciprocal axes of the conventional cell.", "The remaining notes are on the crystal's structure and ground state.", "Nearly all the compounds of Fr from which the hull is built are copies of like elements' compounds, so a missing competing phase is likelier than usual.", "The gap in r²SCAN+rVV10 is typically 20 to 30% too narrow, by our tests."], "structure": {"cell": {"a": 14.664, "b": 4.25, "c": 10.506, "beta": 125.49}, "sites": [["Fr", "4i", 0.1743, 0, 0.7679], ["K", "2a", 0, 0, 0], ["K", "4i", 0.3868, 0, 0.6227], ["H", "2d", 0, 0.5, 0.5], ["H", "4i", 0.1925, 0, 0.3161], ["H", "4i", 0.4159, 0, 0.0878]], "relaxed_in": "r²SCAN+rVV10", "starting_structure": "a guess, made by putting other elements into another crystal's structure, with its cell estimated from like compounds, by learned potentials and a fit to DFT's volumes"}, "values": {"r²SCAN_gap_without_the_coupling_eV": 3.08, "r²SCAN_gap_with_the_coupling_eV": 3.06, "valence_top_at": "zone-boundary point k = (1, 0, −0.5)", "conduction_bottom_at": "zone-boundary point k = (0, 0, 0.5)", "valence_spin_splitting_meV": 0, "valence_spin_splitting_coefficient_α_eV_Å": 0, "conduction_spin_splitting_meV": 0, "conduction_spin_splitting_coefficient_α_eV_Å": 0}, "ground_state": {"method": "r²SCAN+rVV10", "program": "dft", "energy_above_hull_meV_per_atom": 16, "magnetic_order": "none"}, "notes_on_the_results": {"notes": ["Without the coupling, neither edge is a threefold level that lies clear of the other bands, so no split-off energy is given."]}, "run_times": {"this_property": ["r²SCAN single point, 2 runs (10 atoms): 11 s (40 k-points) and 16 s (144 k-points) on 4 vCPUs (Intel Xeon).", "r²SCAN single point with band energies (10 atoms, 40 k-points, bands at 88 k-points): 8 s on 16 vCPUs (Intel Xeon).", "r²SCAN single point with band energies, 2 runs (10 atoms, 40 k-points): 13 s (bands at 11 k-points) and 26 s (bands at 45 k-points) on 4 vCPUs (Intel Xeon).", "r²SCAN+SOC single point with band energies (10 atoms, 40 k-points, with a search for the band edges over many further k-points): 2.3 min on 16 vCPUs (Intel Xeon).", "Together these used 43 vCPU-minutes."]}}